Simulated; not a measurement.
{"formula": "CrCo5", "space_group": "Cm", "property": "relaxed structure and formation energy", "method": {"name": "r²SCAN", "program": "dft", "known_error": "On magnetic metals in our tests, it missed measured formation enthalpies by 0.08 eV per atom and volumes by 2% on average. Its competing phases and elements may have used any of our builds. Put on one zero, their energies agreed within 0.13 meV per atom in nine of ten, but about one magnetic run in fifty ended in another state."}, "notes": ["A learned potential took the relaxation's first steps, and DFT finished it. No distortion of lower symmetry was looked for, except any that an order of spins or orbitals brings, so the crystal may be unstable against one.", "The hull is built from a list of measured and predicted phases of these elements, in the same method. Most of those were relaxed by a learned potential and then loosely by DFT, which in a few left the potential's cell as it was.", "In our tests the cohesive energies of 22 transition metals missed by 0.4 eV per atom on average, and a compound carries its elements' errors in proportion.", "The states at the Fermi level are averaged over about 0.1 eV.", "A label such as Co1 counts that element's sites, in the structure's order.", "r²SCAN puts the magnetic metals Cr, Fe and Co too low in energy beside many of their compounds, so one that has been made can seem unstable, most of all where that element is among its competing phases. In our tests, the formation energies of CoSb, Co₂P, Zr₂Co, HfCo₂, FeGe, FeSi and Cr₃Si lay about 0.1 to 0.2 eV per atom above measured ones, but those of Pt's alloys with Cr or Fe (CrPt₃, FePt, FePt₃ and Fe₃Pt) lay about as far below.", "r²SCAN can give a metal moments that are too large, or that the real one lacks, and can choose the wrong order."], "values": {"formation_energy_eV_per_atom": 0.175, "energy_above_hull_meV_per_atom": 175, "cohesive_energy_eV_per_atom": 4.35, "band_gap_eV": 0.0, "states_at_fermi_level_per_eV_per_atom": 0.88, "unenhanced_sommerfeld_coefficient_mJ_per_K2_per_mol_of_atoms": 2.08, "density_g_per_cm3": 8.81, "volume_Å3_per_atom": 10.89, "magnetic_order": "ferrimagnetic", "kind_of_order_is_decided_in_this_method": true, "net_moment_μB_per_formula_unit": 5.49, "dimensions_of_bonding": 3, "is_polar": true, "nearest_neighbours_Å": {"Co–Co": 2.44, "Cr–Co": 2.46}, "neighbours": {"Cr": "10 Co at 2.46 to 2.53 Å and 2 Cr at 2.52 Å [anticuboctahedron]", "Co1": "11 Co at 2.45 to 2.52 Å and 1 Cr at 2.49 Å [anticuboctahedron]", "Co2": "10 Co at 2.44 to 2.52 Å and 2 Cr at 2.53 Å [anticuboctahedron]", "Co3": "10 Co at 2.44 to 2.52 Å and 2 Cr at 2.50 Å [anticuboctahedron]", "Co4": "10 Co at 2.45 to 2.52 Å and 2 Cr at 2.51 Å [anticuboctahedron]", "Co5": "9 Co (2 at 2.45, 4 at 2.51 and 3 at 2.52 Å) and 3 Cr (1 at 2.46 and 2 at 2.48 Å) [anticuboctahedron]"}, "lowest_mixture_of_other_formulas": [{"formula": "Co", "share_of_atoms": 0.833}, {"formula": "Cr", "share_of_atoms": 0.167}], "energy_above_that_mixture_meV_per_atom": 175}, "structure": {"cell": {"a": 9.075, "b": 2.524, "c": 5.9, "beta": 104.65}, "sites": [["Cr", "2a", 0, 0, 0], ["Co", "2a", 0.0524, 0, 0.6053], ["Co", "2a", 0.3297, 0, 0.6619], ["Co", "2a", 0.3842, 0, 0.2775], ["Co", "2a", 0.6659, 0, 0.3358], ["Co", "2a", 0.7216, 0, 0.9382]], "relaxed_in": "r²SCAN", "before_relaxation": {"source": "a calculated one from the Alexandria database", "space_group": "Cm", "cell": {"a": 9.095, "b": 2.515, "c": 5.873, "beta": 104.31}, "sites": [["Cr", "2a", 0, 0, 0], ["Co", "2a", 0.0533, 0, 0.6103], ["Co", "2a", 0.332, 0, 0.6669], ["Co", "2a", 0.3877, 0, 0.2771], ["Co", "2a", 0.6671, 0, 0.335], ["Co", "2a", 0.7221, 0, 0.9429]]}}, "notes_on_the_results": {"notes": ["The formation energy is relative to antiferromagnetic bcc Cr and ferromagnetic fcc Co (lower in r²SCAN than its usual form).", "Another structure of this formula, one from Alexandria in space group Amm2, lies 9 meV per atom below the crystal. That structure has a formation energy of 0.166 eV per atom and 10.9 Å³ per atom, and is listed with 6 atoms in its primitive cell. On its own mesh of k-points, that structure's gap is zero in r²SCAN."]}, "run_times": {"relaxation_and_ground_state": ["The learned potential PET-OMat, first guess at the structure, which DFT may not use (6 atoms): 12 s on 4 vCPUs (Intel Xeon).", "r²SCAN single point (6 atoms, 144 k-points, spin-polarised): 3.2 min on 4 vCPUs (Intel Xeon).", "r²SCAN single point (6 atoms, 480 k-points, spin-polarised, light settings): 1.7 min on 16 vCPUs (Intel Xeon).", "r²SCAN relaxation, 8 runs (spin-polarised): from 35 s (12 atoms, 320 k-points, 8 steps) to 1.9 min (12 atoms, 800 k-points, 9 steps) on 16 vCPUs, summing to 7.8 min.", "r²SCAN single point, 25 runs (6 atoms, light settings): from 13 s (480 k-points) to 1.8 min (480 k-points, spin-polarised) on 4 vCPUs (Intel Xeon), summing to 19 min.", "r²SCAN single point, 26 runs (spin-polarised): from 11 s (12 atoms, 300 k-points, light settings) to 1.9 min (12 atoms, 735 k-points) on 16 vCPUs, summing to 12 min.", "r²SCAN single point, with its SCF unconverged (6 atoms, 480 k-points, spin-polarised, light settings): 5.3 min on 4 vCPUs (Intel Xeon).", "r²SCAN single point with band energies, 2 runs (6 atoms, 1,600 k-points, spin-polarised): 54 s (bands at 436 k-points) and 77 s (bands at 437 k-points) on 16 vCPUs (Intel Xeon).", "Together these used 8.2 vCPU-hours."]}}